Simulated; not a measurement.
{"formula": "La2AgScTe5", "space_group": "Cmc2_1", "property": "effective masses", "method": {"name": "r²SCAN+rVV10 without spin–orbit coupling or phonons, as the bare bands' conductivity masses, averaged over each edge's carriers at 300 K", "program": "The DFT code and BoltzTraP2 26.3.1"}, "notes": ["A carrier's mass is the harmonic mean over directions.", "The distance to the next band is the least at one k-point, among the states within 0.1 eV of the edge.", "Spin–orbit coupling on its heavy atoms can change the masses markedly.", "The remaining notes are on the crystal's structure and ground state.", "r²SCAN+rVV10 puts Cu's and Ag's filled d levels too high, so such a compound's gap is typically 0.6 to 1.1 eV too narrow, and can close."], "caution": "Some of these results are doubtful; see the notes after them.", "values": {"electron_mass_mₑ": 0.75, "electron_masses_by_direction_mₑ": {"along a": 0.43, "along c": 0.79, "along b": 2.4}, "electron_density_of_states_mass_mₑ": 0.79, "effective_density_of_conduction_states_at_300_K_per_cm3": 1.7e+19, "conduction_bottom_at": "Γ", "distance_to_the_next_conduction_band_eV": 0.31, "hole_mass_mₑ": 0.38, "hole_masses_by_direction_mₑ": {"along a": 0.19, "along c": 0.63, "along b": 1.0}, "hole_density_of_states_mass_mₑ": 0.46, "effective_density_of_valence_states_at_300_K_per_cm3": 7.8e+18, "valence_top_at": "Γ", "distance_to_the_next_valence_band_eV": 0.38}, "structure": {"cell": {"a": 4.386, "b": 18.828, "c": 13.091}, "sites": [["Ag", "4a", 0, 0.0702, 0], ["La", "4a", 0, 0.3745, 0.1474], ["La", "4a", 0, 0.3877, 0.7659], ["Sc", "4a", 0, 0.3088, 0.4433], ["Te", "4a", 0, 0.0019, 0.6797], ["Te", "4a", 0, 0.1486, 0.4533], ["Te", "4a", 0, 0.1983, 0.1043], ["Te", "4a", 0, 0.2126, 0.7938], ["Te", "4a", 0, 0.4541, 0.3859]], "relaxed_in": "r²SCAN+rVV10", "starting_structure": "a calculated one from the Alexandria database"}, "ground_state": {"method": "r²SCAN+rVV10", "program": "dft", "energy_above_hull_meV_per_atom": 29, "magnetic_order": "none"}, "notes_on_the_results": {"notes": ["The gap of these bands, 0.32 eV, is well under HSE06's with spin–orbit coupling, 0.55, so a light band's mass is probably too light.", "The remaining notes are on the crystal's structure and ground state.", "The ground state's band edges weren't searched for again with spin–orbit coupling, so its gap with that may be too wide."], "on_the_method": {"known_error": "These bands' gap is far from HSE06's, which our tests don't cover, and a light band's mass can then be off by a factor of two or more."}}, "run_times": {"this_property": ["r²SCAN+rVV10 single point with band energies, 6 runs (18 atoms, 80 k-points): from 40 s (bands at 28 k-points) to 2.2 min (bands at 320 k-points) on 16 vCPUs (AMD EPYC), summing to 8.6 min.", "BoltzTraP2, band interpolation and Boltzmann transport (18 atoms, 4 bands, 404 irreducible k-points): 10 s on 4 vCPUs (AMD EPYC).", "Together these used 2.3 vCPU-hours."]}}